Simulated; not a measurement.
{"formula": "YZr2F11", "space_group": "Ibam", "property": "surface energy and band edges", "of": {"face": "(0 1 1)", "terminations": ["F, with F at 0.71 Å and ZrF at 1.73 Å beneath it as cut", "F, with F at 0.42 Å, F at 0.71 Å and ZrF at 1.73 Å beneath it as cut"]}, "method": {"name": "r²SCAN on a slab", "program": "dft"}, "notes": ["The cut isn't flat, but goes round some atoms.", "The cut breaks 7.1 Y–F (2.27 to 2.29 Å) and 1.8 Zr–F (2.09 Å) bonds per nm², for the two new faces together.", "The slab's two sides differ, so its energy and stress are their means, and any pair of numbers is in the order of the terminations.", "The slab is bare and stoichiometric. A learned potential (PET-OMat) chose its cut.", "The remaining notes are on the crystal's structure and ground state.", "The gap of a halide in r²SCAN is typically 25 to 35% too narrow, by our tests."], "caution": "Some of these results are doubtful; see the notes after them.", "structure": {"cell": {"a": 7.747, "b": 9.923, "c": 10.594}, "sites": [["Y", "4a", 0, 0, 0.25], ["Zr", "8j", 0.1369, 0.3184, 0], ["F", "4d", 0.5, 0, 0], ["F", "8j", 0.1286, 0.7174, 0], ["F", "16k", 0.101, 0.1804, 0.14], ["F", "16k", 0.2286, 0.0752, 0.3671]], "relaxed_in": "r²SCAN", "starting_structure": "a calculated one from the Alexandria database", "slab": {"atoms": 84, "thickness_A": 21.7, "surface_cell": {"a": 7.75, "b": 8.23, "gamma": 61.9}}}, "values": {"mean_surface_energy_J_per_m2": null, "ionisation_energy_eV": null, "electron_affinity_eV": null}, "ground_state": {"method": "r²SCAN", "program": "dft", "energy_above_hull_meV_per_atom": 9, "magnetic_order": "none"}, "notes_on_the_results": {"notes": ["As cut, the slab has an electric field inside, from a polar cut or from charge that passes between its sides, and it wasn't relaxed. Another termination of this face needn't have one. Such a field tilts a slab's levels, and makes its energy depend on its thickness. So its figures are unreliable, and none is given as a value."], "on_the_method": {"known_error": "None applies, since it gives no value."}}, "run_times": {"this_property": ["The learned potential PET-OMat, first guess at the structure, which DFT may not use (28 atoms): 13 s on 4 vCPUs (AMD EPYC).", "The learned potential PET-OMat, screening and relaxations of candidate slabs, 5 runs: from 2.3 min (at most 128 atoms, 1 face) to 16 min (at most 128 atoms, 13 faces) on 16 vCPUs, summing to 37 min.", "r²SCAN relaxation in a fixed cell, 7 runs (4 k-points, cell with vacuum): from 50 s (84 atoms, 6 steps) to 4.8 min (168 atoms, 10 steps) on 16 vCPUs (Intel Xeon), summing to 15 min.", "r²SCAN single point, 16 runs: from 10 s (28 atoms, 42 k-points) to 12 min (84 atoms, 49 k-points, cell with vacuum) on 16 vCPUs, summing to 26 min.", "r²SCAN single point, 2 runs (28 atoms, 36 k-points): 31 to 35 s each on 4 vCPUs (Intel Xeon).", "r²SCAN single point with band energies, 3 runs (6 k-points, cell with vacuum): from 1.7 min (140 atoms, bands at 17 k-points) to 7.6 min (168 atoms, bands at 12 k-points) on 16 vCPUs, summing to 13 min.", "r²SCAN single point with band energies, 2 runs (28 atoms, bands at 1 k-point): 18 s (16 k-points) and 21 s (3×3×3 k-mesh) on 4 vCPUs (Intel Xeon).", "HSE06 single point with band energies (28 atoms, 16 k-points, bands at 3 k-points): 16 s on 16 vCPUs (AMD EPYC).", "HSE06 single point, 2 runs (84 atoms, cell with vacuum): 84 s (2 k-points) and 4.1 min (4 k-points) on 16 vCPUs (Intel Xeon).", "Together these used 26 vCPU-hours.", "These runs were for 6 cuts of its faces together."]}}